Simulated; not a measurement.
{"formula": "LaBiO4", "space_group": "P2_1/c", "property": "Seebeck coefficient against doping and temperature", "of": {"carriers": "holes"}, "method": {"name": "Boltzmann equation at a constant relaxation time, on HSE06's bands with spin–orbit coupling, as our own script fitted them to its levels and r²SCAN's", "program": "The DFT code and BoltzTraP2 26.3.1", "known_error": "In our only tests with gaps over 1 eV in r²SCAN, on three oxides and TiCoSb, whose gaps reach 2.2 eV, it fell short of all 14 measured coefficients, typically by a third."}, "notes": ["BoltzTraP2 interpolated the bands from 119 k-points that symmetry leaves distinct, and misses further points near the edges by about 2 meV.", "Each mass is that of one parabolic band with as many holes and the same conductivity or Seebeck coefficient.", "The values without an axis are for grains of all orientations side by side. In so low a symmetry the axes are the conductivity's principal ones, which are found anew at each doping and temperature.", "While one sign of carrier conducts, the coefficient depends on how the relaxation time changes with energy, and not on its length. The second set of values has scattering in proportion to the density of states, which in doped crystals missed measurements by more, nearly always falling short, and sometimes had the wrong sign.", "Doping only moves the Fermi level in the static crystal's bands, which is crude at 10²¹ per cm³. Phonon drag and polarons are left out, and whether the crystal can be so doped or so heated isn't calculated.", "The remaining notes are on the crystal's structure and ground state.", "The gap in r²SCAN is typically 20 to 30% too narrow, by our tests."], "caution": "Some of these results are doubtful; see the notes after them.", "structure": {"cell": {"a": 7.945, "b": 5.706, "c": 8.001, "beta": 99.07}, "sites": [["La", "4e", 0.1429, 0.2323, 0.3959], ["Bi", "4e", 0.3375, 0.7304, 0.191], ["O", "4e", 0.1169, 0.5146, 0.1681], ["O", "4e", 0.1631, 0.5036, 0.626], ["O", "4e", 0.3283, 0.6259, 0.9365], ["O", "4e", 0.4305, 0.0958, 0.8063]], "relaxed_in": "r²SCAN", "starting_structure": "a calculated one from the Alexandria database"}, "values": {"net_doping_per_cm3": [1e+18, 1e+19, 1e+20, 1e+21], "seebeck_coefficient_microvolt_per_K": {"300 K": [661, 463, 271, 122], "600 K": [779, 581, 384, 198], "900 K": [834, 636, 438, 244]}, "seebeck_coefficient_with_scattering_by_density_of_states_microvolt_per_K": {"300 K": [581, 383, 188, 22], "600 K": [693, 495, 298, 111], "900 K": [759, 561, 363, 170]}, "seebeck_coefficient_by_axis_microvolt_per_K": {"best conducting": {"300 K": [644, 446, 254, 106], "600 K": [769, 571, 374, 194], "900 K": [833, 635, 437, 245]}, "second": {"300 K": [668, 470, 279, 130], "600 K": [781, 583, 386, 197], "900 K": [833, 635, 437, 242]}, "third": {"300 K": [708, 510, 319, 150], "600 K": [802, 604, 406, 207], "900 K": [841, 643, 445, 248]}}, "conductivity_over_relaxation_time_1e18_per_ohm_m_s": {"300 K": [0.0072, 0.071, 0.67, 4.5], "600 K": [0.0035, 0.035, 0.34, 2.9], "900 K": [0.0023, 0.023, 0.23, 2.1]}, "conductivity_over_relaxation_time_by_axis_1e18_per_ohm_m_s": {"best conducting": {"300 K": [0.011, 0.11, 0.99, 6.0], "600 K": [0.0046, 0.046, 0.45, 3.8], "900 K": [0.0029, 0.029, 0.29, 2.7]}, "second": {"300 K": [0.0083, 0.082, 0.78, 5.5], "600 K": [0.0042, 0.042, 0.42, 3.6], "900 K": [0.0028, 0.028, 0.27, 2.5]}, "third": {"300 K": [0.0025, 0.025, 0.24, 1.9], "600 K": [0.0017, 0.017, 0.17, 1.4], "900 K": [0.0012, 0.012, 0.12, 1.1]}}, "fermi_level_below_the_valence_band_top_eV": {"300 K": [-0.14, -0.08, -0.02, 0.06], "600 K": [-0.36, -0.24, -0.12, 0.01], "900 K": [-0.61, -0.43, -0.25, -0.06]}, "conductivity_mass_in_electron_masses": {"300 K": [3.9, 4.0, 4.2, 6.3], "600 K": [8.0, 8.0, 8.2, 9.6], "900 K": [12, 12, 12, 14]}, "seebeck_mass_in_electron_masses": {"300 K": [3.7, 3.7, 3.7, 4.6], "600 K": [4.6, 4.6, 4.6, 4.7], "900 K": [4.7, 4.7, 4.7, 4.7]}, "highest_power_factor_over_relaxation_time_1e10_W_per_m_K2_s": {"300 K": 6.8, "600 K": 11, "900 K": 12}, "doping_at_that_power_factor_per_cm3": {"300 K": 6e+20, "600 K": 1e+21, "900 K": 1e+21}, "seebeck_coefficient_at_that_power_factor_microvolt_per_K": {"300 K": 148, "600 K": 198, "900 K": 244}, "gap_of_these_bands_eV": 2.23}, "ground_state": {"method": "r²SCAN", "program": "dft", "energy_above_hull_meV_per_atom": 0, "magnetic_order": "none"}, "notes_on_the_results": {"notes": ["The bands are r²SCAN's, corrected by a fit to HSE06's own levels at 48 k-points. Near the edges the fit misses a point that is left out of it by about 13 meV, on average.", "The bands have a gap of 2.23 eV, against a gap of 1.36 eV in r²SCAN with spin–orbit coupling. HSE06 places f bands only roughly, so these results would be unreliable if the narrow f bands of La lay near a band edge, which this calculation doesn't tell.", "Within 0.3 eV of their top, the valence bands have maxima at Γ (one valley), at the zone-boundary point k = (0.5, 0, −0.5) (one valley, 0.07 eV lower), at a point near k = (0.4, 0, −0.35) (2 valleys, 0.15 eV lower), at the zone-boundary point k = (0.5, 0.5, 0) (one valley, 0.15 eV lower) and further off at other points. Here k is in the reciprocal axes of the conventional cell. Near the valence band's top the fit misses one of HSE06's own levels by 31 meV, so a valley there may be only the fit's, and the holes' masses and coefficients may be well off. Valleys with a barrier of under 15 meV between them count as one.", "The highest power factor is sought among the dopings of 10¹⁷ to 10²¹ per cm³ that give the coefficient the carriers' own sign, and leave the Fermi level within 0.5 eV of the gap. At 600 and 900 K it is still rising at one of those limits."]}, "run_times": {"this_property": ["r²SCAN+SOC single point with band energies, 7 runs (24 atoms, 24 k-points): from 12 s (bands at 5 k-points) to 87 s (bands at 41 k-points) on 16 vCPUs, summing to 5.0 min.", "Gaussian-process model of a hybrid's correction to the bands, 4 runs: 1 to 2 s each on 4 vCPUs (AMD EPYC), summing to 6 s.", "HSE06+SOC single point with band energies, 6 runs (24 atoms, 12 k-points, light settings): from 2.1 min (bands at 6 k-points) to 2.9 min (bands at 9 k-points) on 32 vCPUs (Intel Xeon), summing to 14 min.", "BoltzTraP2, band interpolation and Boltzmann transport (24 atoms, 24 bands, 119 irreducible k-points): 6 s on 4 vCPUs (AMD EPYC).", "BoltzTraP2, band interpolation and search for valleys (24 atoms, 24 bands, 119 irreducible k-points): 3 s on 4 vCPUs (AMD EPYC).", "Together these used 8.8 vCPU-hours."]}}